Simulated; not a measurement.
{"formula": "BiCdO2Cl", "space_group": "P2_1/m", "property": "the gap and the moments in a hybrid functional", "method": {"name": "a hybrid functional, starting from the crystal as relaxed in r²SCAN+rVV10", "program": "dft", "settings": {"hybrid": "r2SCAN0"}, "run_in": "r²SCAN0", "as_run": ["The DFT code calculated the crystal as relaxed in r²SCAN+rVV10, with no atom moved, in r²SCAN0, which has 25% exact exchange at every range, with the rest of exchange and correlation from r²SCAN."], "in_general": "Bands and any moments are made self-consistent in the hybrid from the ground state's magnetic order, with atoms held and without spin–orbit coupling. The less a crystal screens, the more exact exchange it needs. In our tests against 125 nonmagnetic solids' measured gaps, HSE06 was mostly nearer where PBE0 gave under 5 eV, which averaged 0.5 too wide. PBE0 was nearer above. Beyond 6.5 eV both fell short. The DFT code gives the levels and the moments, and our own scripts find the band edges among them.", "caveats": ["Spin–orbit coupling, which is left out, may narrow this gap. In our tests on 266 insulators with bismuth, pooled over methods from PBE and r²SCAN to hybrids and G₀W₀, it took 0.45 eV off the gap in the median, and up to 1.7."]}, "notes": ["The DFT code calculated the crystal as relaxed in r²SCAN+rVV10, with no atom moved, in r²SCAN0, which has 25% exact exchange at every range, with the rest of exchange and correlation from r²SCAN."], "structure": {"cell": {"a": 6.035, "b": 4.132, "c": 7.586, "beta": 101.66}, "sites": [["Bi", "2e", 0.193, 0.25, 0.406], ["Cd", "2e", 0.1616, 0.25, 0.9083], ["O", "2e", 0.956, 0.25, 0.5921], ["O", "2e", 0.9876, 0.25, 0.1467], ["Cl", "2e", 0.5448, 0.25, 0.8171]], "relaxed_in": "r²SCAN+rVV10", "starting_structure": "a measured one from the Crystallography Open Database"}, "values": {"band_gap_by_r²SCAN0_in_eV": 5.2}, "notes_on_the_results": {"notes": ["Band gap (r²SCAN0): 5.20 eV, indirect, from a point near k = (0.19, 0, 0.23) to the zone-boundary point k = (0, 0, 0.5). At their nearest, the two edges' k-points lie 0.28 Å⁻¹ apart. The least direct gap is 5.31 eV, at the zone-boundary point k = (0, 0, 0.5). Spin–orbit coupling, which is left out, may narrow this gap. In our tests on 266 insulators with bismuth, pooled over methods from PBE and r²SCAN to hybrids and G₀W₀, it took 0.45 eV off the gap in the median, and up to 1.7. r²SCAN+rVV10's own gap is 3.47 eV, and its least direct gap is 3.57 eV. Here k is in the reciprocal axes of the conventional cell."]}, "run_times": {"this_calculation": ["r²SCAN0 single point with band energies (10 atoms, 45 k-points, bands at 11 k-points): 37 s on 16 vCPUs (Intel Xeon)."]}}